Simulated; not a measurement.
{"formula": "GaS", "space_group": "P6_3/mmc", "property": "the electronic and static permittivities, Born charges and optical vibrations at Γ", "method": {"name": "the dielectric response, starting from the crystal as relaxed in r²SCAN+rVV10", "program": "our DFT code", "run_in": "r²SCAN+rVV10", "as_run": ["Our DFT code calculated the response to a field by perturbation theory in r²SCAN, and the vibrations at Γ from displacements in r²SCAN+rVV10, for the relaxed crystal."], "by_quantity": ["birefringence: r²SCAN, of the electrons alone, at long wavelengths; in size", "electronic permittivity: r²SCAN", "refractive index: r²SCAN, of the electrons alone, at long wavelengths"], "in_general": "Perturbation theory gives the electronic permittivity and, except in most magnets, the Born charges. Where it can't take the ground state's functional, another stands in. Harmonic vibrations give the ions' part. Against measurements, r²SCAN's electronic permittivity was typically 5% off (HSE06's 2%), at worst 31% high or 66% low, and the top frequency 3%. Across 120 crystals, r²SCAN's static permittivity was typically 4% off below 20, and 21% above. Our DFT code gives the electrons' response and force constants. A repeat uses VASP. Our own scripts take slopes where runs give only forces or Berry phases, impose symmetry and sum rules, find the modes, and apply Gonze and Lee's formulas."}, "notes": ["Our DFT code calculated the response to a field by perturbation theory in r²SCAN, and the vibrations at Γ from displacements in r²SCAN+rVV10, for the relaxed crystal."], "structure": {"cell": {"a": 3.579, "c": 15.565}, "sites": [["Ga", "4f", "1/3", "2/3", 0.1717], ["S", "4f", "1/3", "2/3", 0.6029]], "relaxed_in": "r²SCAN+rVV10", "starting_structure": "a measured one from the Crystallography Open Database"}, "values": {"electronic_permittivity": "5.86 (in r²SCAN)", "static_permittivity": 8.0, "refractive_index": "2.421 (in r²SCAN)", "birefringence": "0.325 (in r²SCAN)", "lowest_optical_vibration_at_Γ_in_cm⁻¹": 23, "highest_vibration_at_Γ_without_the_longitudinal_shift_in_cm⁻¹": 366, "highest_vibration_at_Γ_with_the_longitudinal_shift_in_cm⁻¹": 366}, "notes_on_the_results": {"notes": ["Electronic permittivity ε∞, with the ions held: 6.37 in the plane of a and b and 4.84 along c, with a mean of 5.86. Well below the gap and above the vibrations, the mean gives a refractive index of 2.421, and the birefringence is 0.325, with the lower index for a field along c.", "Born charges in e, as means over directions: Ga +1.83 (principal values +0.97, +2.25 and +2.25), S −1.83 (principal values −2.25, −2.25 and −0.97).", "Static permittivity, with the ions free and the cell held: 9.39 in the plane of a and b and 5.31 along c, with a mean of 8.03. Of the 2.17 that the ions add to the mean, 2.01 comes from the vibration at 296 cm⁻¹ (kinetic energy 69% S and 31% Ga). The polar vibrations' mean frequency, weighted by what each adds and taken over inverse squares, is 297 cm⁻¹.", "Optical vibrations at Γ, without the longitudinal shift, in cm⁻¹: 23 (×2), 43, 72 (×2), 75 (×2), 182, 189, 291 (×2), 292 (×2), 296* (×2), 296 (×2), 323*, 341, 364, 366. Those marked * are infrared-active. The lowest one's kinetic energy is 69% Ga and 31% S, and the highest one's 52% Ga and 48% S. With the field that a long polar wave brings, the polar vibrations reach 359 cm⁻¹ at most, so the highest frequency is still the 366 of one that isn't polar."]}, "run_times": {"this_calculation": ["Our DFT code, r²SCAN+rVV10 finite-difference Γ-point phonons with their ground state (8 atoms, 128 k-points): 35 s on 16 vCPUs (Intel Xeon).", "Our DFT code, r²SCAN DFPT permittivity and Born charges with their ground state (8 atoms, 128 k-points, 128-point k-mesh for the field's response in a reduced basis, 1,024-point k-mesh for the sum of the electric susceptibility): 49 s on 16 vCPUs (Intel Xeon).", "Together these used 22 vCPU-minutes."]}}